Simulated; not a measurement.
{"kind": "a ferroelectric domain wall in a random alloy", "material": "PbTi₀.₅₀₀Hf₀.₅₀₀O₃", "phase": "the tetragonal perovskite (P4mm), whose non-polar parent is cubic", "condition": "on its own relaxed lattice", "wall": "180° wall on (100), as it was built. ", "method": "Plane-wave PAW DFT at 0 K, with no applied field and no zero-point energy, in the DFT code, whose builds are named with the runs below. The main method is r²SCAN+rVV10, on whose forces the structures were relaxed. The periodic cell has 180 sites and two walls, and is 36 Å long. It holds one random arrangement (number 1), with the guests spread evenly over the planes, and its lattice is the single domain's, relaxed in the host's shape. The wall's energy is the mean of four walls, from two cells in which the domains have changed places, so that the alloy's local preference for either domain cancels. One wall was then put at four places, 4.0 Å apart, which climbing elastic bands join, with the wall held flat, so that all the rows of atoms in one plane reverse together. A wall that moves row by row meets lower barriers. The learned potential PET-MAD proposed starts and steps. It relaxed 6 shaken copies of each single domain, 11 of each place of the wall and several starting paths for each band, and DFT tried the lowest. A copy of a single domain in which a row had reversed wasn't counted, though in a rich alloy one can be lower. The values in r²SCAN, PBEsol, LDA and HSE06 are single points on the main method's structures, which tend to agree better than separate relaxations would. In one test such points' barriers in the LDA and HSE06 changed by 15 mJ/m² with the cell's length, or about a fifth of a typical 180° wall's. The DFT code's energies are on a shifted 3×3×1 k-mesh, where the relaxations and the images of the bands had 2×2×1, at a cutoff of 540 eV (510 in HSE06). Its search for lower electronic states was on for each of those points, which were closed shells, without spin.", "numerical_checks": "One arrangement in a small cell is only a sample. Along one series of AlScN the wall's energy strayed from a smooth trend by up to about 20%. Barriers hold only for the cell that is named, since in AlN eight lone defects' effects on one changed by 100% of their mean size, on average, in a cell of twice the area.", "series": ["The 180° wall on (100), in PbTiO₃ alloyed with Hf, in arrangement 1, changing the share of its Ti that is replaced", "The 180° wall on (100), in PbTiO₃ with about 50% of its Ti replaced, in arrangement 1, changing the guests"], "lab_check": "No measured barrier or binding energy was found, nor any directly measured wall energy, so those are unchecked. The check on walls' widths was missed. In the main method PbTiO₃'s 90° wall has a width 2ξ of 3.5 Å, against 10 to 15 Å imaged at room temperature (65 to 77% less), and its energy of 70 mJ/m² is 40% above an estimate from those images (both as quoted in arXiv:cond-mat/0109257). Its 180° wall on SrTiO₃'s lattice goes from −90% to +90% in 1.4 cells, against 2 to 3 (arXiv:2209.01912). BaTiO₃'s 90° wall couldn't be compared, since its unstrained tetragonal phase is unstable at 0 K. PbTiO₃'s c/a is 1.086 in the main method and 1.167 in plain r²SCAN, against 1.064 at room temperature (2 and 10% more; doi:10.1107/S2052520616005114). Fe paired with an oxygen vacancy pins walls more than Nb does, as the hardening of PZT suggests (PMC5458888).", "frame": "The wall lies in the xy plane, with the domain A above it and B below, and a step moves it upwards, so that B grows. From the non-polar parent, A's cations are shifted against its anions towards +x, and B's towards −x, and at a 90° wall both towards +z as well. A row is a line of atoms along x.", "steps": [{"band": 1, "cations_in_the_rows_that_reverse": {"Pb": 8, "Ti": 2, "Hf": 2}, "barrier_upwards_and_downwards_eV": {"r²SCAN+rVV10": [0.045, 0.088], "r²SCAN": [0.054, 0.094], "PBEsol": [0.038, 0.082], "LDA": [0.092, 0.117], "HSE06": [0.104, 0.131]}}, {"band": 2, "cations_in_the_rows_that_reverse": {"Pb": 4, "Ti": 2, "Hf": 2}, "barrier_upwards_and_downwards_eV": {"r²SCAN+rVV10": [0.04, 0.09], "r²SCAN": [0.042, 0.094], "PBEsol": [0.046, 0.096], "LDA": [0.05, 0.108], "HSE06": [0.037, 0.108]}}, {"band": 3, "cations_in_the_rows_that_reverse": {"Pb": 4, "Ti": 2, "Hf": 2}, "barrier_upwards_and_downwards_eV": {"r²SCAN+rVV10": [0.086, 0.025], "r²SCAN": [0.09, 0.026], "PBEsol": [0.084, 0.034], "LDA": [0.115, 0.046], "HSE06": [0.112, 0.024]}}], "in_r²SCAN+rVV10": {"lattice_Å": {"a": 4.002, "c": 4.157}, "shift_between_the_domains_as_a_share_of_the_pure_host's": 0.833, "wall's_area_in_the_cell_Å2": 66.5, "pure_host's_wall_energy_mJ_per_m2": 222, "bonds_and_charges": {"about": "An ion's neighbours are the counter-ions within 1.27 times the mean of its three shortest bonds.", "in_a_single_domain": {"Pb": {"ions_by_number_of_neighbours": {"8": 20, "9": 8, "10": 2, "11": 5, "12": 1}, "shortest_mean_longest_bond_Å": [2.401, 2.749, 3.249], "least_and_most_Bader_charge": [1.38, 1.42]}, "O": {"least_and_most_Bader_charge": [-1.36, -1.18]}, "Ti": {"ions_by_number_of_neighbours": {"5": 2, "6": 16}, "shortest_mean_longest_bond_Å": [1.759, 1.996, 2.392], "least_and_most_Bader_charge": [2.3, 2.34]}, "Hf": {"ions_by_number_of_neighbours": {"6": 18}, "shortest_mean_longest_bond_Å": [1.959, 2.081, 2.338], "least_and_most_Bader_charge": [2.66, 2.69]}}, "within_2.9_Å_of_the_walls": {"Pb": {"ions_by_number_of_neighbours": {"9": 1, "10": 4, "11": 2, "12": 1}, "shortest_mean_longest_bond_Å": [2.389, 2.833, 3.259], "least_and_most_Bader_charge": [1.39, 1.42]}, "O": {"least_and_most_Bader_charge": [-1.36, -1.21]}, "Ti": {"ions_by_number_of_neighbours": {"5": 1, "6": 7}, "shortest_mean_longest_bond_Å": [1.799, 1.997, 2.326], "least_and_most_Bader_charge": [2.3, 2.34]}, "Hf": {"ions_by_number_of_neighbours": {"6": 8}, "shortest_mean_longest_bond_Å": [2.002, 2.084, 2.282], "least_and_most_Bader_charge": [2.68, 2.69]}}}}, "gap_on_the_k-mesh,_which_misses_Γ,_in_a_single_domain_and_with_the_walls_eV": {"r²SCAN+rVV10": [2.85, 3.08], "HSE06": [3.79, 4.0]}, "structure_in_r²SCAN+rVV10": {"about": "The atoms within 2.9 Å of the plane where the domains were joined, in Å.", "cell": [[8.314, 0.0, 0.0], [0.0, 8.003, 0.0], [0.068, 0.139, 36.186]], "atoms": ["Ti 1.833 6.051 -1.981", "O -0.013 5.950 -1.962", "O 2.085 -0.083 -2.126", "Hf 1.891 2.012 -2.004", "O -0.123 1.949 -2.149", "O 2.081 4.033 -2.074", "Hf 6.102 6.031 -2.015", "O 4.072 5.876 -2.013", "O 6.204 0.056 -2.053", "Ti 6.031 2.044 -1.901", "O 4.140 1.957 -2.074", "O 6.210 3.906 -2.236", "Pb -0.164 0.248 0.250", "O 1.973 5.883 -0.037", "Pb 0.022 4.280 0.159", "O 1.927 1.934 0.002", "Pb 4.208 0.283 0.182", "O 6.094 5.746 -0.010", "Pb 3.936 4.359 -0.025", "O 6.105 2.031 -0.075", "Ti 2.066 6.106 2.041", "O -0.099 5.962 1.906", "O 1.832 -0.042 1.983", "Hf 2.060 2.074 2.047", "O -0.202 1.981 1.935", "O 1.889 4.083 2.019", "Hf 6.183 6.043 2.024", "O 3.948 6.039 1.900", "O 6.110 0.059 1.748", "Ti 6.201 2.107 2.109", "O 4.077 1.894 1.951", "O 6.051 3.936 2.134"]}, "run_times": ["r²SCAN+rVV10 relaxation of the unit cell, with starts or steps proposed by the learned potential PET-MAD, and its Berry phases (5 atoms): 31 s on 8 vCPUs (AMD EPYC).", "r²SCAN+rVV10 relaxations and elastic bands of a clean wall in the DFT code, with starts or steps proposed by the learned potential PET-MAD (45 atoms): 1,004 s on 8 vCPUs (AMD EPYC).", "r²SCAN+rVV10 single points, with a search for lower electronic states (45 atoms): 272 s on 8 vCPUs (AMD EPYC).", "r²SCAN+rVV10 relaxations of the alloy's two single domains, in the DFT code, with starts or steps proposed by the learned potential PET-MAD (180 atoms): 1,439 s on 16 vCPUs (Intel Xeon).", "r²SCAN+rVV10 relaxations of the alloy with the wall at one place, in the DFT code, with starts or steps proposed by the learned potential PET-MAD, 5 runs (180 atoms): 688 to 2,802 s each on 16 vCPUs (AMD EPYC, Intel Xeon).", "r²SCAN+rVV10 elastic bands of one step of the wall, in the DFT code, with starts or steps proposed by the learned potential PET-MAD, 3 runs (180 atoms): 1,853 to 4,263 s each on 16 vCPUs (Intel Xeon).", "r²SCAN+rVV10 single points, with a search for lower electronic states (180 atoms): 5,419 s on 16 vCPUs (AMD EPYC 9755).", "r²SCAN single points, with a search for lower electronic states (180 atoms): 5,092 s on 16 vCPUs (AMD EPYC 9755).", "PBEsol single points, with a search for lower electronic states (180 atoms): 1,599 s on 16 vCPUs (AMD EPYC 9755).", "LDA single points, with a search for lower electronic states (180 atoms): 1,202 s on 16 vCPUs (Intel Xeon 6975P-C).", "HSE06 single points, with a search for lower electronic states (180 atoms): 341 s on one H100."]}